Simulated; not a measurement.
{"property": "capture of carriers at a defect's level", "host": "α-quartz SiO₂", "formula": "SiO2", "space_group": "P3_221", "defect": "Hf on a site of Si next to Sn on a site of Si", "symbol": "Hf_Si–Sn_Si", "level": "(+1/0)", "series": ["Capture at the levels of Hf_Si–Sn_Si in α-quartz SiO₂", "Capture at the (+1/0) level of Hf_Si in α-quartz SiO₂, alone and with a neighbouring defect", "Capture at the (+1/0) level of Sn_Si in α-quartz SiO₂, alone and with a neighbouring defect"], "method": "Every value is calculated by DFT, and not measured, in our plane-wave PAW DFT code. Each is under its method's name: the screened hybrid HSE06; DD-r²SCAN, which is r²SCAN with a share of 1/ε∞ = 0.417 of unscreened exact exchange; the middle-range hybrid HISS; or plain r²SCAN, whose gap is too narrow. The cell has 144 sites, on r²SCAN's lattice, with one mean-value k-point and smooth cutoffs centred on 510 eV (HSE06 and HISS) and 540 eV (DD-r²SCAN and r²SCAN). Each charge's start came from a search of many sites, shapes and spins in r²SCAN and HSE06, on an earlier build. HSE06 relaxed those starts. To find two states that a downhill path joins, one charge's structure is then given the other charge and relaxed. Each method relaxed both states at those spins, and followed each along the line through the minima, with closed shells kept unpolarised. Lower electronic states were searched for at both minima's structures, and not at the other points. The points take a looser SCF tolerance than the default, which moved a test's energy by under 0.2 meV. Where the carrier leaves its orbital on the defect, the difference of the two curves is extended as a straight line. Levels have Kumagai and Oba's correction (Phys. Rev. B 89, 195205), and count from that method's own band edges. The ions beyond the cell are added, as a second vibration that a point charge displaces, to the relaxation energies, Huang–Rhys factors, light, barriers and cross-sections. Cross-sections follow Alkauskas, Yan and Van de Walle (Phys. Rev. B 90, 075202), on each method's anharmonic curves. All take HSE06's electron–phonon coupling with the bands within 26 meV of the edge, uncorrected for the cell's charge, and a point charge's Sommerfeld factor at HSE06's harmonic mean mass. That analysis is by our own code. There is no spin–orbit coupling, dispersion term, vibrational entropy or narrowing of the gap by vibrations.", "lab_check": {"result": "This kind missed most of the marks that were set before it was compared with measurements. Only its levels passed. The figures are HSE06's, mostly for Si, Ge and GaN, and no gate oxide or silicon nitride was checked.", "levels": "Passed in HSE06 and DD-r²SCAN, and missed in the other two. 55 of 57 were found, and missed by 0.13 eV on average (10% of the gap), and by up to 0.67. DD-r²SCAN's missed by 0.13, HISS's by 0.18 and r²SCAN's by 0.28. Differences within a host missed by 0.14 eV, which is 90% of their mean size, though those over 0.2 eV had the right sign in 93% of pairs. The only three in oxides (Ga₂O₃ and ZnO) were all about 0.4 eV too shallow (34 to 71% of their depth). HSE06's gaps of GaN and AlN are 8% too narrow, and the other hybrids' 5 to 16% too wide. Oxides' gaps may be further off.", "relaxation_energies": "Missed. 20 were too large by 0.17 eV on average (53% of the measured mean), as an offset and not a factor, and the other hybrids' were larger still. In GaN about 0.07 eV of that comes from how the measured ones are defined. Changes within a host were good to 28%, and those over 0.1 eV had the right sign in 96% of pairs. Ten phonon energies were 37% too low, largely as they leave out the ions beyond the cell.", "light": "Missed. All 16 energies were too low, by 0.45 eV on average (17%; DD-r²SCAN's missed by 12% and HISS's by 11%) and by up to 1.3 in ZnO, though changes over 0.2 eV within a host all had the right sign. Ten widths in GaN were within 11% on average, but their order was unreliable.", "cross_sections": "Missed badly. 30 of 44 got a value. The 16 that release under three times their relaxation energy were off by a median factor of 10, and by up to 10⁵. The other 14 were off by a median factor of about 6,000, and by up to 10¹⁰ or more, nearly all too low, as were all 7 at attractive centres.", "barriers": "Missed. The cross-sections' own had a value for only 11, which missed by 0.02 eV on average, or as much as their size. Of the 16 classical barriers on the curves, 8 were under 0.1 eV, and the rest were 0.12 to 2.3 eV. So a high barrier or a small cross-section here doesn't show that the real capture is slow."}, "known_error": "A random sample, of 69 levels of 25 defects, was repeated in HSE06 in a cell about twice as large, at one k-point. In gaps over 2 eV the levels moved by 0.3% of the gap on average, the relaxation energies by 1.5% of their mean and the barriers by 5% of theirs. In narrower gaps those were 1.3%, 7% and 27%, the last mostly in a few cases. Cross-sections typically moved under twofold, but at worst by over 10⁵ (in Ge). By the later, fuller set of those repeats, about one in nine distances between the minima, and one in seven Huang–Rhys factors, moved by 10% or more. Searching 26 crossings in all coordinates changed their barriers by about 20% of their mean, and lowered 5 by over 0.1 eV. In a small cell, VASP's HSE06 repeated 172 sums of the two relaxation energies to 0.3% of their mean in the wider gaps, and to 0.5% in the narrower. In one more it ended in another electronic state, and was 55% higher. A barrier that rests on an extended curve is rough. Searching 61 defects again, with three times the random moves, found a lower state at 7 of their 183 stable charges (4%).", "definitions": "Q is the mass-weighted distance along the straight line from the higher charge's minimum (x = 0) to the lower's (x = 1). A charge's relaxation energy is its energy at the other's structure above its own minimum. Its phonon energy is from the cell's curvature along Q about that minimum, and its Huang–Rhys factor counts the phonons in its relaxation. A barrier on the curves is the least classical energy at which the two states meet, with the carrier at its band's edge. Tunnelling or a crossing off the line can make a real activation energy far lower, and a repulsive centre's field adds to it. Marcus's is (released − λ)²/4λ, for the mean relaxation energy λ, where the two are within twofold. A capture is inverted if it releases more than the final charge's relaxation energy. Light's energies are vertical ones, between the level and that band's edge. They're given where they lie in the gap and both charges keep the carrier on the defect, and don't show that it glows. A width is at half height, for a Gaussian. It takes one vibration along the line for all those in the cell, and so is narrower than they would give wherever soft and stiff ones both take part. A cross-section is for direct capture by many phonons alone, into one final structure, and is the coefficient over √(3kT/m), with the density-of-states mass. It leaves out capture through excited or hydrogen-like states, other vibrations, Auger capture and light, so a real one can be far larger. The carrier is taken to be in its band, though many oxides trap holes by themselves. A host's atom between the sites, with an empty site beside it, has sometimes just swung aside by about 1 Å, with its bonds whole. A small v is a vacancy.", "notes_with_values_in_HSE06_unless_they_name_another_method": ["Some of these results are doubtful; see the notes after them."], "band_gap_eV": {"HSE06": 7.82, "DD-r²SCAN": 10.58, "HISS": 8.97, "r²SCAN": 6.61}, "level_above_valence_band_eV": {"HSE06": 0.4, "DD-r²SCAN": 2.17, "HISS": 1.06, "r²SCAN": -0.37}, "distance_between_the_minima_u½Å": {"HSE06": 11.57, "DD-r²SCAN": 12.01, "HISS": 11.79, "r²SCAN": 11.12}, "longest_move_of_an_atom_Å": {"HSE06": 0.75, "DD-r²SCAN": 0.79, "HISS": 0.77, "r²SCAN": 0.71}, "part_of_each_relaxation_energy_from_ions_beyond_the_cell_eV": 0.33, "states": [{"charge": 1, "net_spin_μB": 1, "structure_in_HSE06": "One Sn lies on a 4-fold site of Si, with 4 O at 1.90 to 2.01 Å. One Hf lies between the sites, with 6 O at 1.89 to 2.76 Å. A 4-fold site of Si is empty, 2.86 Å from the Sn and 1.15 Å from the Hf. Those two atoms are 3.94 Å apart.", "relaxation_is_a_rough_one_from_an_extended_curve_in": "HSE06, HISS and r²SCAN", "relaxation_energy_eV": {"HSE06": 1.44, "DD-r²SCAN": 2.02, "HISS": 1.92, "r²SCAN": 1.3}, "phonon_energy_meV": {"HSE06": 18, "DD-r²SCAN": 19, "HISS": 19, "r²SCAN": 17}, "Huang_Rhys_factor": {"HSE06": 64.0, "DD-r²SCAN": 93.0, "HISS": 88.0, "r²SCAN": 61.0}}, {"charge": 0, "net_spin_μB": 0, "structure_in_HSE06": "One Sn lies on a 4-fold site of Si, with 4 O at 1.90 to 1.91 Å. One Hf lies 0.36 Å from a 4-fold site of Si, with 4 O at 1.90 to 1.93 Å. Those two atoms are 3.44 Å apart.", "relaxation_energy_eV": {"HSE06": 2.3, "DD-r²SCAN": 2.6, "HISS": 2.52, "r²SCAN": 1.97}, "phonon_energy_meV": {"HSE06": 19, "DD-r²SCAN": 20, "HISS": 20, "r²SCAN": 17}, "Huang_Rhys_factor": {"HSE06": 110.0, "DD-r²SCAN": 120.0, "HISS": 110.0, "r²SCAN": 100.0}}], "electron_capture": {"reaction": "Hf_Si–Sn_Si(+1) + e⁻ → Hf_Si–Sn_Si(0)", "centre": "attractive", "energy_released_eV": {"HSE06": 7.43, "DD-r²SCAN": 8.41, "HISS": 7.92, "r²SCAN": 6.98}, "barrier_on_the_curves_eV": {"HSE06": "over 2.5", "DD-r²SCAN": "over 2.5", "HISS": "over 2.5", "r²SCAN": "over 2.5"}, "Marcus's_barrier_eV": {"HSE06": "over 2.5", "DD-r²SCAN": "over 2.5", "HISS": "over 2.5", "r²SCAN": "over 2.5"}, "emitted_light_eV": {"HSE06": 5.12, "DD-r²SCAN": 5.8, "HISS": 5.39, "r²SCAN": 5.01}, "its_width_at_0_K_eV": {"HSE06": 0.53, "DD-r²SCAN": 0.54, "HISS": 0.54, "r²SCAN": 0.53}, "absorbed_light_that_frees_the_carrier_eV": {"DD-r²SCAN": 10.43}, "doubts_on_the_cross_section": "In HSE06 the capture releases over three times its relaxation energy, where one vibration gives far too little, and other routes usually take over. An attractive centre often captures much faster through its hydrogen-like states.", "direct_multiphonon_cross_section_at_300_K_cm²": {"HSE06": "under 1e-24", "DD-r²SCAN": "under 1e-24", "HISS": "under 1e-24", "r²SCAN": "under 1e-24"}, "in_HSE06": {"coupling_eV_per_u½Å": 0.007, "coupling_taken_at": "Hf_Si–Sn_Si(+1)", "Sommerfeld_factor_at_300_K": 25.0}}, "hole_capture": {"reaction": "Hf_Si–Sn_Si(0) + h⁺ → Hf_Si–Sn_Si(+1)", "centre": "neutral", "energy_released_eV": {"HSE06": 0.4, "DD-r²SCAN": 2.17, "HISS": 1.06, "r²SCAN": -0.37}, "barrier_rests_on_an_extended_curve_in": "HSE06, DD-r²SCAN and r²SCAN", "barrier_on_the_curves_eV": {"DD-r²SCAN": 0.01}, "Marcus's_barrier_eV": {"HSE06": 0.29, "DD-r²SCAN": 0.0, "HISS": 0.15, "r²SCAN": 0.62}, "emitted_light_eV": {"DD-r²SCAN": 0.15}, "absorbed_light_that_frees_the_carrier_eV": {"HSE06": 2.7, "DD-r²SCAN": 4.78, "HISS": 3.58, "r²SCAN": 1.6}, "doubts_on_the_cross_section": "The coupling along the line is very weak, as it is where symmetry forbids it, so other vibrations, or a band just past the edge, may carry the capture.", "direct_multiphonon_cross_section_at_300_K_cm²": {"HSE06": 5e-22, "DD-r²SCAN": 1.5e-15, "HISS": 1.4e-18, "r²SCAN": "under 1e-24"}, "its_range_among_the_hybrids_in_decades": 6.5, "in_HSE06": {"coupling_eV_per_u½Å": 0.0017, "coupling_taken_at": "Hf_Si–Sn_Si(+1)", "Sommerfeld_factor_at_300_K": 1.0, "coefficient_at_300_K_cm³_per_s": 2.9e-15, "cross_section_cm²": {"150 K": "under 1e-24", "450 K": 4.3e-20}, "its_activation_energy_near_300_K_eV": 0.35}}, "agreement_between_methods": {"the_level_lies": {"in the gap's lower half": "HSE06, DD-r²SCAN and HISS", "outside the gap": "r²SCAN"}, "the_lower_barrier_on_the_curves_is": {"the hole's": "HSE06, DD-r²SCAN, HISS and r²SCAN"}, "the_electron's_capture_is": {"inverted": "HSE06, DD-r²SCAN, HISS and r²SCAN"}, "the_hole's_capture_is": {"not inverted": "HSE06, HISS and r²SCAN", "inverted": "DD-r²SCAN"}, "range_of_λ_among_the_hybrids_as_percent_of_its_mean": 21}, "atoms_in_HSE06": {"orbital_that_takes_the_carrier": "By Löwdin's projections at x = 0.43 and one k-point, which can make like atoms differ, it has 79% on O1 (mostly p) and 7% on O2 (mostly p), and 0% on the half of the atoms that is furthest from the defect.", "bonds_and_near_distances_that_change_most_Å_from_+1_to_0": ["O9–Hf1 2.764 → 3.767", "O8–Hf1 2.304 → 3.208", "O1–Hf1 2.283 → 1.903", "O1–Sn1 2.013 → 1.898", "O8–Si2 1.702 → 1.631", "Si1–O8 1.685 → 1.627"], "columns": "atom | place at x = 0, in Å from the defect's middle | move to x = 1, in Å | moments at x = 0 and 1, in μB | Bader charges likewise", "nearest_atoms": ["Sn1 | 0.51 1.74 1.36 | 0.06 0.12 0.15 | 0.02 0.00 | 2.60 2.60", "Hf1 | -0.19 -1.34 -1.00 | -0.12 0.57 0.47 | 0.00 0.00 | 2.75 2.71", "O1 | -0.63 0.29 0.53 | 0.08 0.15 0.39 | 0.87 0.00 | -0.68 -1.27", "O2 | -1.40 -0.12 -1.88 | -0.01 0.11 -0.05 | 0.04 0.00 | -1.46 -1.51", "O3 | -0.88 -2.23 0.51 | -0.09 -0.15 -0.25 | 0.04 0.00 | -1.46 -1.51", "O4 | 1.62 2.46 0.00 | 0.04 -0.02 0.05 | 0.00 0.00 | -1.47 -1.49", "O5 | 1.65 1.21 2.79 | 0.12 0.05 0.09 | 0.01 0.00 | -1.47 -1.48", "O6 | -0.65 3.04 2.12 | 0.00 0.14 -0.01 | 0.00 0.00 | -1.47 -1.48", "O7 | 1.54 -0.51 -0.89 | 0.01 -0.15 -0.11 | 0.00 0.00 | -1.49 -1.51", "O8 | -0.90 -2.84 -2.60 | -0.02 -0.17 -0.13 | 0.00 0.00 | -1.65 -1.68", "O9 | 0.95 -3.84 -1.30 | 0.10 -0.31 -0.18 | 0.00 0.00 | -1.67 -1.68", "Si1 | -0.40 -4.36 -2.06 | 0.00 -0.08 -0.07 | 0.00 0.00 | 3.33 3.35", "Si2 | -1.83 -2.39 -3.96 | 0.02 -0.08 -0.04 | 0.00 0.00 | 3.34 3.35"]}, "curves_in_HSE06": {"columns": "x | Q in u½Å | the cell's energy in eV above its own minimum, of Hf_Si–Sn_Si(+1) | of Hf_Si–Sn_Si(0). Brackets mark a point that the curve leaves out, as one charge's electrons are changing their state there or before it, and a dash one that wasn't obtained.", "points": ["-0.54 | -6.23 | 2.646 | 6.372", "-0.42 | -4.87 | 1.438 | 4.795", "-0.30 | -3.43 | 0.631 | 3.593", "-0.19 | -2.24 | 0.241 | 2.866", "0.00 | 0.00 | 0.000 | 1.973", "0.14 | 1.65 | 0.085 | 1.563", "0.29 | 3.31 | 0.271 | 1.250", "0.43 | 4.96 | 0.472 | 0.957", "0.57 | 6.61 | 0.638 | 0.650", "0.71 | 8.27 | 0.744 | 0.345", "0.86 | 9.92 | (0.752) | 0.101", "1.00 | 11.57 | (0.707) | 0.000", "1.17 | 13.60 | (0.887) | 0.194", "1.30 | 15.08 | (1.289) | 0.620", "1.44 | 16.71 | (2.033) | 1.410", "1.59 | 18.42 | – | 2.602"]}, "host_crystal": {"primitive_cell_Å": ["4.9192 0.0000 0.0000", "-2.4596 4.2602 0.0000", "0.0000 0.0000 5.4160"], "supercell_matrix": [[-2, 1, 0], [-2, -3, 0], [2, 1, 2]], "nearest_image_Å": 13, "means_over_directions_in_r²SCAN": {"optical_permittivity": 2.4, "static_permittivity": 4.5, "mean_longitudinal_optical_phonon_meV": 124}, "masses_of_one_band_and_valley_in_HSE06": {"electron": {"density_of_states": 0.49, "harmonic_mean": 0.49}, "hole": {"density_of_states": 4.2, "harmonic_mean": 3.0}}}, "notes_on_the_results": {"notes_with_values_in_HSE06_unless_they_name_another_method": ["In Hf_Si–Sn_Si(+1), Hf has left its site.", "In the search for starts this pair at 0 lay above its separated parts at every Fermi level, so there it isn't bound, and would last only while they can't move.", "In HSE06, DD-r²SCAN, HISS and r²SCAN an atom moves by over 0.6 Å, so one straight vibration describes the change only roughly.", "In r²SCAN the level lies outside the gap, so one of the two charges would give up its carrier to a band.", "A level that involves a strongly relaxed state can depend on the cell. "]}, "run_times": ["HSE06 relaxation and search for lower electronic states in our DFT code, 3 runs (144 atoms): 18 to 28 s each on one H100.", "HSE06 in our DFT code: both charges' relaxations, the points of both curves, and the searches for lower electronic states (144 atoms): 211 s on one H100.", "HSE06 relaxation of the perfect supercell, and band edges in the primitive cell, in our DFT code (144 atoms): 15 s on one H200.", "HSE06 electron–phonon couplings with the band edges in our DFT code (144 atoms): 91 s on one H100.", "DD-r²SCAN in our DFT code: both charges' relaxations, the points of both curves, and the searches for lower electronic states (144 atoms): 305 s on one H100.", "DD-r²SCAN relaxation of the perfect supercell, and band edges in the primitive cell, in our DFT code (144 atoms): 14 s on one H200.", "HISS in our DFT code: both charges' relaxations, the points of both curves, and the searches for lower electronic states (144 atoms): 255 s on one H100.", "HISS relaxation of the perfect supercell, and band edges in the primitive cell, in our DFT code (144 atoms): 24 s on one H200.", "r²SCAN in our DFT code: both charges' relaxations, the points of both curves, and the searches for lower electronic states (144 atoms): 775 s on 32 vCPUs (AMD EPYC 9755).", "r²SCAN relaxation of the perfect supercell, and band edges in the primitive cell, in our DFT code (144 atoms): 10 s on 32 vCPUs (AMD EPYC)."]}